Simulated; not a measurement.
{"material": "ScGa₂ on 6H-SiC(0001)", "family": "contacts to silicon carbide", "design": {"semiconductor": "6H-SiC", "face": "(0001)", "contact": "ScGa2"}, "name": "ScGa₂ on 6H-SiC(0001)", "semiconductor": "6H-SiC", "semiconductor_face": "(0001)", "contact": "ScGa2", "contact_structure": "relaxed from COD 1523235", "contact_space_group": "Imma", "spin": "none, so any magnetic order is left out", "terminating_element": null, "segregated_element": null, "method": "Periodic cells of alternating semiconductor and contact, each with two interfaces and its own orientation of the contact, which takes the strain. The learned potential PET-MAD chose each cell's endings and arrangement. Our DFT code then relaxed all but the semiconductor's middle in r²SCAN (PAW, 480 eV). A barrier joins r²SCAN's Fermi level to the bulk's HSE06 band edges through the electrostatic potential in that middle, with spin–orbit coupling in the valence edge. It is the named face's, and the interface energy is the mean of that face's and the opposite one's. The interface energy is against the bulk semiconductor and the strained contact, whose strain energy is the learned potential's, at the chemical potentials given, which are in the middle of any range that is left free, and against the pure element for any added atoms. That with no reservoir has each cell at the potentials that favour it least, of those that the two crystals allow. A relaxation has settled once its forces are under 0.12 eV/Å and the next step promises under 0.03 eV, or once they are under 0.35 eV/Å and two steps have gained under 0.03 eV.", "check_against_measurements": {"summary": "This method failed its comparison with measurements on such contacts. Against 8 published barriers of cleanly laid or reacted contacts on bare 6H-SiC, it was 0.39 eV off (root mean square), and 0.18 eV too high on average. Seven more, on oxygen-covered 3C-SiC, were 0.71 eV too low. Over all 15, the difference between two contacts was 0.51 eV off, which is worse than the 0.41 eV of predicting none, and had the right sign in only 12 of 23 pairs that differ by 0.2 eV or more. Most compounds, and interface energies, are unchecked. The calculated gaps are 0.11 to 0.14 eV under the measured ones in Hara's thesis (Kyoto University). So these values are this method's, and aren't known to be a real contact's.", "properties": {}}, "notes": ["on this polar face the barrier is rough, as the potential's slope in the semiconductor's middle is followed in a straight line to the face", "every interface is clean and at 0 K; the search lets the outer 3 to 4 Å of each crystal mix, which for a reactive metal can take up most or all of the contact, as that may be only 11 Å thick", "the search is short and can miss the lowest arrangement, and the barriers have no image lowering or band bending", "the k-mesh is shifted to leave out the zone's centre, so states at a band's very edge aren't sampled; a negative barrier means that the Fermi level lies in the band, and its size is rough", "VASP supplied the band edges' small steps from the k-mesh to the true extrema, and the spin–orbit shift", "the search could add or remove outer atoms, so the element that meets the contact needn't be the one that usually ends this face"], "electron_barrier_eV": 0.87, "hole_barrier_eV": 2.04, "hse06_band_gap_eV": 2.91, "interface_energy_J_per_m2": 1.55, "interface_energy_with_no_reservoir_J_per_m2": 2.14, "values_are": "means over the cells", "cells_without_a_result": 0, "barrier_standard_error_eV": 0.14, "barrier_standard_error_is": "from the 0.27 eV by which such a contact's cells usually scatter", "chemical_potentials_against_the_elements_eV": {"Si": -0.36, "C": -0.36, "Sc": -0.96, "Ga": -0.48}, "cells": [{"contact_face": "(101)", "contact_strains_percent": [2.4, -4.1], "area_angstrom2": 57.4, "formula": "C63Ga24Sc17Si62", "electron_barrier_eV": 1.08, "hole_barrier_eV": 1.83, "interface_energy_J_per_m2": 1.51, "rough_electron_barrier_at_the_opposite_face_eV": 1.07, "k_mesh": [6, 4, 1], "largest_force_eV_per_angstrom": 0.099, "relaxation_settled": true, "thickest_mixed_layer_angstrom": 0.0, "contact_atoms": 41, "contact_atoms_over_3.6_angstrom_from_the_semiconductors": 26, "structure_from_the_learned_potential": {"lattice_angstrom": [[0.0, 5.329, 0.0], [-10.768, -2.664, 0.0], [-1.483, -1.663, 35.576]], "species": ["Ga", "Ga", "Ga", "Ga", "Ga", "Ga", "Ga", "Ga", "Sc", "Sc", "Sc", "Sc", "Sc", "C", "C", "C", "C", "C", "C", "C", "Si", "Si", "Si", "Si", "Si", "Si", "Si", "C", "C", "C", "C", "C", "C", "C", "Si", "Si", "Si", "Si", "Si", "Si", "Si", "C", "C", "C", "C", "C", "C", "C", "Si", "Si", "Si", "Si", "Si", "Si", "Si", "C", "C", "C", "C", "C", "C", "C", "Si", "Si", "Si", "Si", "Si", "Si", "Si", "C", "C", "C", "C", "C", "C", "C", "Si", "Si", "Si", "Si", "Si", "Si", "Si", "C", "C", "C", "C", "C", "C", "C", "Si", "Si", "Si", "Si", "Si", "Si", "Si", "C", "C", "C", "C", "C", "C", "C", "Si", "Si", "Si", "Si", "Si", "Si", "Si", "C", "C", "C", "C", "C", "C", "C", "Si", "Si", "Si", "Si", "Si", "Si", "Si", "C", "C", "C", "C", "C", "C", "C", "Si", "Si", "Si", "Si", "Si", "Si", "Sc", "Sc", "Sc", "Sc", "Ga", "Ga", "Ga", "Ga", "Ga", "Ga", "Ga", "Ga", "Sc", "Sc", "Sc", "Sc", "Ga", "Ga", "Ga", "Ga", "Ga", "Ga", "Ga", "Ga", "Sc", "Sc", "Sc", "Sc"], "cartesian_positions_angstrom": [[-4.487, 1.661, -15.139], [-2.486, 3.461, -14.902], [-10.419, -2.152, -14.573], [-8.04, -0.866, -14.549], [-8.612, 1.504, -14.071], [-6.28, 2.758, -13.978], [-3.579, -0.012, -13.566], [-1.397, 1.885, -13.351], [-6.139, 0.062, -12.265], [-1.23, 4.652, -12.237], [-4.15, 2.651, -12.171], [-9.58, -0.146, -12.066], [-7.754, 2.715, -11.809], [-4.639, 0.942, -10.48], [-6.143, 3.618, -10.466], [-7.706, 0.928, -10.446], [-0.027, 3.515, -10.405], [-3.03, 3.516, -10.426], [-9.235, -1.741, -10.398], [-1.524, 0.75, -10.353], [-4.566, -0.843, -9.844], [-3.026, 1.706, -9.808], [-6.114, 1.818, -9.765], [-0.067, 1.712, -9.747], [-9.303, 1.787, -9.75], [-7.68, -0.813, -9.736], [-1.555, 4.366, -9.66], [-4.611, -0.875, -7.918], [-3.08, 1.764, -7.888], [-6.16, 1.796, -7.885], [-9.232, 1.779, -7.87], [-7.688, -0.872, -7.865], [-0.003, 1.765, -7.854], [-1.54, 4.411, -7.801], [-4.607, 2.677, -7.265], [-6.14, 0.011, -7.252], [-3.085, -0.002, -7.234], [-7.693, 2.674, -7.242], [-9.238, 0.001, -7.233], [-1.548, 2.636, -7.213], [-0.004, 5.322, -7.213], [-9.232, 0.001, -5.345], [-6.15, 0.004, -5.358], [-7.693, 2.667, -5.352], [-3.083, -0.001, -5.343], [-4.616, 2.669, -5.363], [0.001, -0.003, -5.332], [-1.542, 2.653, -5.33], [-0.0, 1.774, -4.712], [-7.689, -0.885, -4.722], [-9.228, 1.776, -4.715], [-4.617, -0.889, -4.721], [-6.151, 1.78, -4.726], [-1.543, 4.436, -4.717], [-3.083, 1.774, -4.717], [0.0, 1.776, -2.831], [-7.692, -0.888, -2.831], [-9.23, 1.776, -2.831], [-4.615, -0.888, -2.831], [-6.153, 1.776, -2.831], [-1.538, 4.441, -2.831], [-3.077, 1.776, -2.831], [-1.538, 0.888, -2.204], [-9.23, -1.776, -2.204], [0.0, 3.553, -2.204], [-6.153, 3.553, -2.204], [-7.692, 0.888, -2.204], [-3.077, 3.553, -2.204], [-4.615, 0.888, -2.204], [-1.538, 0.888, -0.317], [-9.23, -1.776, -0.317], [0.0, 3.553, -0.317], [-6.153, 3.553, -0.317], [-7.692, 0.888, -0.317], [-3.077, 3.553, -0.317], [-4.615, 0.888, -0.317], [-9.23, 0.0, 0.314], [-6.153, 0.0, 0.314], [-7.692, 2.664, 0.314], [-3.077, 0.0, 0.314], [-4.615, 2.664, 0.314], [0.0, 0.0, 0.314], [-1.538, 2.664, 0.314], [-9.23, 0.0, 2.206], [-6.153, 0.0, 2.206], [-7.692, 2.664, 2.206], [-3.077, 0.0, 2.206], [-4.615, 2.664, 2.206], [0.0, 0.0, 2.206], [-1.538, 2.664, 2.206], [-1.538, 0.888, 2.831], [-9.23, -1.776, 2.831], [0.0, 3.553, 2.831], [-6.153, 3.553, 2.831], [-7.692, 0.888, 2.831], [-3.077, 3.553, 2.831], [-4.615, 0.888, 2.831], [-1.535, 0.887, 4.729], [-9.234, -1.778, 4.721], [0.001, 3.551, 4.731], [-6.155, 3.559, 4.712], [-7.696, 0.893, 4.719], [-3.071, 3.549, 4.724], [-4.614, 0.888, 4.717], [0.004, 1.773, 5.357], [-7.697, -0.885, 5.336], [-9.232, 1.778, 5.358], [-4.612, -0.892, 5.338], [-6.154, 1.785, 5.332], [-1.536, 4.441, 5.356], [-3.079, 1.771, 5.347], [-6.152, 1.792, 7.206], [-7.699, -0.883, 7.218], [-4.614, -0.899, 7.223], [-3.082, 1.763, 7.245], [-9.231, 1.783, 7.266], [-10.761, -0.889, 7.266], [-1.536, 4.441, 7.265], [-6.156, 0.021, 7.81], [-1.544, 2.653, 7.858], [-3.092, -0.013, 7.866], [-9.218, 0.009, 7.876], [-7.671, 2.67, 7.88], [-10.768, 2.67, 7.906], [-4.624, 2.649, 7.887], [-6.166, -0.028, 9.631], [-7.724, 2.709, 9.74], [-1.533, 2.651, 9.752], [-4.545, 2.659, 9.763], [-3.11, -0.018, 9.816], [-9.215, 0.05, 9.831], [-0.03, 0.033, 9.861], [-4.728, -0.917, 10.246], [-7.629, -0.889, 10.268], [-1.575, 4.396, 10.38], [-9.186, 1.86, 10.394], [-3.072, 1.768, 10.393], [-10.769, -0.798, 10.421], [-6.132, 1.716, 10.946], [-0.177, 0.111, 12.38], [-8.951, 0.097, 12.493], [-3.32, 4.317, 12.528], [-6.208, -0.853, 12.739], [-0.853, 2.923, 13.004], [-3.046, 1.633, 13.042], [-8.321, 2.775, 13.01], [-6.974, 1.113, 14.312], [-4.984, 2.859, 14.335], [-1.756, -0.027, 14.623], [-10.236, -1.186, 14.662], [-4.505, 0.243, 15.425], [-9.897, 1.475, 15.384], [-2.406, 2.871, 15.941], [-7.795, -1.141, 16.004], [-2.027, 0.244, 17.062], [-7.474, 1.576, 16.87], [-10.654, -0.811, 17.095], [-5.229, 3.148, 16.849], [-5.995, -0.079, 17.984], [-0.665, 3.954, 18.383], [-3.849, 1.586, 18.16], [-9.255, 2.836, 18.361], [-3.492, 4.256, 19.238], [-8.764, 0.179, 19.041], [-1.234, 1.451, 19.674], [-6.578, 2.697, 19.494]]}, "structure_relaxed_in_r2scan": {"lattice_angstrom": [[0.0, 5.329, 0.0], [-10.768, -2.664, 0.0], [-1.405, -1.674, 35.6]], "species": ["Ga", "Ga", "Ga", "Ga", "Ga", "Ga", "Ga", "Ga", "Sc", "Sc", "Sc", "Sc", "Sc", "C", "C", "C", "C", "C", "C", "C", "Si", "Si", "Si", "Si", "Si", "Si", "Si", "C", "C", "C", "C", "C", "C", "C", "Si", "Si", "Si", "Si", "Si", "Si", "Si", "C", "C", "C", "C", "C", "C", "C", "Si", "Si", "Si", "Si", "Si", "Si", "Si", "C", "C", "C", "C", "C", "C", "C", "Si", "Si", "Si", "Si", "Si", "Si", "Si", "C", "C", "C", "C", "C", "C", "C", "Si", "Si", "Si", "Si", "Si", "Si", "Si", "C", "C", "C", "C", "C", "C", "C", "Si", "Si", "Si", "Si", "Si", "Si", "Si", "C", "C", "C", "C", "C", "C", "C", "Si", "Si", "Si", "Si", "Si", "Si", "Si", "C", "C", "C", "C", "C", "C", "C", "Si", "Si", "Si", "Si", "Si", "Si", "Si", "C", "C", "C", "C", "C", "C", "C", "Si", "Si", "Si", "Si", "Si", "Si", "Sc", "Sc", "Sc", "Sc", "Ga", "Ga", "Ga", "Ga", "Ga", "Ga", "Ga", "Ga", "Sc", "Sc", "Sc", "Sc", "Ga", "Ga", "Ga", "Ga", "Ga", "Ga", "Ga", "Ga", "Sc", "Sc", "Sc", "Sc"], "cartesian_positions_angstrom": [[-4.582, 1.62, -15.162], [-2.562, 3.38, -14.949], [-10.468, -2.293, -14.693], [-8.113, -0.932, -14.595], [-8.583, 1.486, -14.054], [-6.281, 2.812, -13.971], [-3.6, -0.038, -13.648], [-1.393, 1.823, -13.46], [-6.147, 0.063, -12.322], [-1.341, 4.612, -12.244], [-4.145, 2.607, -12.185], [-9.623, -0.169, -12.07], [-7.74, 2.706, -11.775], [-4.63, 0.939, -10.474], [-6.133, 3.615, -10.453], [-7.695, 0.924, -10.443], [-0.025, 3.53, -10.412], [-3.021, 3.531, -10.435], [-9.223, -1.741, -10.391], [-1.518, 0.77, -10.347], [-4.556, -0.843, -9.839], [-3.017, 1.722, -9.803], [-6.099, 1.813, -9.764], [-0.062, 1.719, -9.744], [-9.301, 1.787, -9.753], [-7.67, -0.816, -9.738], [-1.548, 4.39, -9.661], [-4.603, -0.873, -7.912], [-3.074, 1.77, -7.884], [-6.153, 1.799, -7.882], [-9.229, 1.784, -7.871], [-7.682, -0.868, -7.865], [0.003, 1.775, -7.853], [-1.534, 4.414, -7.804], [-4.6, 2.68, -7.262], [-6.134, 0.014, -7.251], [-3.079, 0.002, -7.235], [-7.688, 2.677, -7.244], [-9.232, 0.005, -7.233], [-1.542, 2.644, -7.213], [0.0, 5.328, -7.217], [-9.228, 0.004, -5.342], [-6.147, 0.007, -5.354], [-7.69, 2.67, -5.35], [-3.078, 0.001, -5.342], [-4.612, 2.672, -5.358], [0.005, -0.001, -5.333], [-1.538, 2.655, -5.328], [0.002, 1.775, -4.712], [-7.687, -0.883, -4.721], [-9.226, 1.778, -4.715], [-4.613, -0.886, -4.72], [-6.149, 1.782, -4.725], [-1.539, 4.438, -4.717], [-3.08, 1.776, -4.716], [0.0, 1.776, -2.831], [-7.692, -0.888, -2.831], [-9.23, 1.776, -2.831], [-4.615, -0.888, -2.831], [-6.153, 1.776, -2.831], [-1.538, 4.441, -2.831], [-3.077, 1.776, -2.831], [-1.538, 0.888, -2.204], [-9.23, -1.776, -2.204], [0.0, 3.553, -2.204], [-6.153, 3.553, -2.204], [-7.692, 0.888, -2.204], [-3.077, 3.553, -2.204], [-4.615, 0.888, -2.204], [-1.538, 0.888, -0.317], [-9.23, -1.776, -0.317], [0.0, 3.553, -0.317], [-6.153, 3.553, -0.317], [-7.692, 0.888, -0.317], [-3.077, 3.553, -0.317], [-4.615, 0.888, -0.317], [-9.23, 0.0, 0.314], [-6.153, 0.0, 0.314], [-7.692, 2.664, 0.314], [-3.077, 0.0, 0.314], [-4.615, 2.664, 0.314], [0.0, 0.0, 0.314], [-1.538, 2.664, 0.314], [-9.23, 0.0, 2.206], [-6.153, 0.0, 2.206], [-7.692, 2.664, 2.206], [-3.077, 0.0, 2.206], [-4.615, 2.664, 2.206], [0.0, 0.0, 2.206], [-1.538, 2.664, 2.206], [-1.538, 0.888, 2.831], [-9.23, -1.776, 2.831], [0.0, 3.553, 2.831], [-6.153, 3.553, 2.831], [-7.692, 0.888, 2.831], [-3.077, 3.553, 2.831], [-4.615, 0.888, 2.831], [-1.539, 0.888, 4.728], [-9.236, -1.777, 4.718], [-0.002, 3.553, 4.729], [-6.157, 3.56, 4.71], [-7.697, 0.895, 4.719], [-3.074, 3.55, 4.723], [-4.617, 0.889, 4.717], [0.001, 1.776, 5.353], [-7.7, -0.884, 5.336], [-9.234, 1.78, 5.356], [-4.616, -0.891, 5.34], [-6.155, 1.788, 5.337], [-1.539, 4.442, 5.355], [-3.082, 1.772, 5.35], [-6.155, 1.795, 7.212], [-7.703, -0.88, 7.213], [-4.62, -0.896, 7.223], [-3.084, 1.766, 7.247], [-9.238, 1.786, 7.26], [-10.764, -0.886, 7.261], [-1.542, 4.441, 7.264], [-6.164, 0.024, 7.815], [-1.549, 2.653, 7.863], [-3.101, -0.011, 7.865], [-9.217, 0.012, 7.875], [-7.678, 2.675, 7.881], [-10.773, 2.673, 7.902], [-4.626, 2.655, 7.892], [-6.184, -0.014, 9.632], [-7.742, 2.719, 9.736], [-1.54, 2.652, 9.757], [-4.548, 2.677, 9.779], [-3.118, -0.005, 9.807], [-9.216, 0.056, 9.815], [-0.04, 0.039, 9.851], [-4.75, -0.886, 10.247], [-7.628, -0.879, 10.294], [-1.584, 4.403, 10.367], [-9.197, 1.856, 10.392], [-3.081, 1.773, 10.417], [-10.761, -0.788, 10.41], [-6.167, 1.739, 10.948], [-0.176, 0.12, 12.35], [-8.975, 0.106, 12.507], [-3.341, 4.318, 12.485], [-6.276, -0.844, 12.803], [-0.861, 3.003, 13.17], [-3.03, 1.633, 13.054], [-8.386, 2.814, 13.155], [-6.971, 1.162, 14.321], [-4.949, 2.876, 14.315], [-1.772, -0.048, 14.596], [-10.288, -1.188, 14.698], [-4.501, 0.241, 15.459], [-9.906, 1.472, 15.459], [-2.366, 2.841, 15.886], [-7.732, -1.179, 15.886], [-1.992, 0.191, 17.038], [-7.432, 1.514, 16.854], [-10.59, -0.868, 17.108], [-5.172, 3.118, 16.84], [-5.976, -0.134, 17.981], [-0.62, 3.905, 18.318], [-3.783, 1.562, 18.141], [-9.185, 2.804, 18.331], [-3.471, 4.212, 19.234], [-8.721, 0.15, 19.041], [-1.187, 1.373, 19.687], [-6.529, 2.649, 19.45]]}}, {"contact_face": "(011)", "contact_strains_percent": [3.8, 0.4], "area_angstrom2": 65.6, "formula": "C72Ga30Sc20Si72", "electron_barrier_eV": 0.74, "hole_barrier_eV": 2.17, "interface_energy_J_per_m2": 1.54, "rough_electron_barrier_at_the_opposite_face_eV": 0.98, "k_mesh": [4, 4, 1], "largest_force_eV_per_angstrom": 0.095, "relaxation_settled": true, "thickest_mixed_layer_angstrom": 0.0, "contact_atoms": 50, "contact_atoms_over_3.6_angstrom_from_the_semiconductors": 34, "structure_from_the_learned_potential": {"lattice_angstrom": [[-1.538, 7.993, 0.0], [-7.692, -2.664, 0.0], [2.534, 1.129, 37.118]], "species": ["Ga", "Ga", "Ga", "Sc", "Sc", "Ga", "Ga", "Ga", "Ga", "Sc", "Sc", "Sc", "Sc", "Sc", "C", "C", "C", "C", "C", "C", "C", "C", "Si", "Si", "Si", "Si", "Si", "Si", "Si", "Si", "C", "C", "C", "C", "C", "C", "C", "C", "Si", "Si", "Si", "Si", "Si", "Si", "Si", "Si", "C", "C", "C", "C", "C", "C", "C", "C", "Si", "Si", "Si", "Si", "Si", "Si", "Si", "Si", "C", "C", "C", "C", "C", "C", "C", "C", "Si", "Si", "Si", "Si", "Si", "Si", "Si", "Si", "C", "C", "C", "C", "C", "C", "C", "C", "Si", "Si", "Si", "Si", "Si", "Si", "Si", "Si", "C", "C", "C", "C", "C", "C", "C", "C", "Si", "Si", "Si", "Si", "Si", "Si", "Si", "Si", "C", "C", "C", "C", "C", "C", "C", "C", "Si", "Si", "Si", "Si", "Si", "Si", "Si", "Si", "C", "C", "C", "C", "C", "C", "C", "C", "Si", "Si", "Si", "Si", "Si", "Si", "Si", "Si", "C", "C", "C", "C", "C", "C", "C", "C", "Si", "Si", "Si", "Si", "Si", "Si", "Si", "Si", "Ga", "Ga", "Sc", "Ga", "Sc", "Ga", "Ga", "Sc", "Sc", "Ga", "Ga", "Ga", "Sc", "Sc", "Sc", "Ga", "Ga", "Ga", "Ga", "Ga", "Ga", "Ga", "Ga", "Ga", "Sc", "Sc", "Sc", "Sc", "Sc", "Sc", "Ga", "Ga", "Ga", "Ga", "Ga", "Ga"], "cartesian_positions_angstrom": [[-2.49, 4.977, -15.018], [-4.318, 1.504, -14.512], [-6.552, -2.386, -14.54], [-7.205, 2.708, -14.388], [-1.36, 2.21, -14.362], [-4.7, 4.108, -14.226], [-2.846, 7.318, -14.218], [-5.789, -0.241, -13.466], [-7.784, 0.941, -12.31], [-2.78, 5.158, -12.141], [-6.198, 5.32, -12.064], [-3.098, 0.039, -12.067], [-7.678, -2.446, -11.961], [-4.787, 2.548, -11.952], [-4.639, 6.23, -10.504], [-3.096, 3.581, -10.445], [-1.571, 6.216, -10.45], [-6.125, 3.561, -10.407], [-1.533, 0.858, -10.411], [-4.569, 0.923, -10.405], [-6.162, -1.837, -10.405], [-7.68, 0.88, -10.296], [-4.67, -0.858, -9.798], [-7.702, 4.366, -9.762], [-3.018, 1.818, -9.761], [-1.529, 4.433, -9.763], [-4.608, 4.466, -9.742], [-3.095, 7.084, -9.746], [-6.155, 1.769, -9.742], [-7.688, -0.886, -9.743], [-4.616, -0.89, -7.896], [-7.698, 4.424, -7.87], [-3.066, 1.788, -7.869], [-1.548, 4.445, -7.869], [-4.617, 4.455, -7.862], [-3.091, 7.097, -7.864], [-6.142, 1.779, -7.86], [-7.69, -0.902, -7.86], [-6.163, 5.33, -7.244], [-3.084, 0.005, -7.245], [-1.543, 7.982, -7.236], [-4.609, 2.671, -7.235], [-6.151, -0.003, -7.236], [-7.692, 2.657, -7.23], [-1.533, 2.667, -7.229], [-3.079, 5.329, -7.224], [-6.153, -0.002, -5.347], [-7.693, 2.662, -5.342], [-3.081, 0.001, -5.352], [-4.614, 2.667, -5.345], [-6.158, 5.33, -5.351], [-0.003, -0.004, -5.346], [-1.537, 2.665, -5.342], [-3.077, 5.329, -5.339], [-7.692, -0.89, -4.719], [-1.538, 4.44, -4.715], [-4.616, -0.888, -4.719], [-6.152, 1.776, -4.719], [-7.693, 4.44, -4.719], [-3.08, 7.106, -4.718], [-3.077, 1.777, -4.719], [-4.617, 4.442, -4.718], [-7.692, -0.888, -2.831], [-1.538, 4.441, -2.831], [-4.615, -0.888, -2.831], [-6.153, 1.776, -2.831], [-7.692, 4.441, -2.831], [-3.077, 7.105, -2.831], [-3.077, 1.776, -2.831], [-4.615, 4.441, -2.831], [-1.538, 0.888, -2.204], [-3.077, 3.553, -2.204], [-6.153, -1.776, -2.204], [-7.692, 0.888, -2.204], [-1.538, 6.217, -2.204], [-4.615, 6.217, -2.204], [-4.615, 0.888, -2.204], [-6.153, 3.553, -2.204], [-1.538, 0.888, -0.317], [-3.077, 3.553, -0.317], [-6.153, -1.776, -0.317], [-7.692, 0.888, -0.317], [-1.538, 6.217, -0.317], [-4.615, 6.217, -0.317], [-4.615, 0.888, -0.317], [-6.153, 3.553, -0.317], [-6.153, 0.0, 0.314], [-7.692, 2.664, 0.314], [-3.077, 0.0, 0.314], [-4.615, 2.664, 0.314], [-6.153, 5.329, 0.314], [0.0, 0.0, 0.314], [-1.538, 2.664, 0.314], [-3.077, 5.329, 0.314], [-6.153, 0.0, 2.206], [-7.692, 2.664, 2.206], [-3.077, 0.0, 2.206], [-4.615, 2.664, 2.206], [-6.153, 5.329, 2.206], [0.0, 0.0, 2.206], [-1.538, 2.664, 2.206], [-3.077, 5.329, 2.206], [-1.538, 0.888, 2.831], [-3.077, 3.553, 2.831], [-6.153, -1.776, 2.831], [-7.692, 0.888, 2.831], [-1.538, 6.217, 2.831], [-4.615, 6.217, 2.831], [-4.615, 0.888, 2.831], [-6.153, 3.553, 2.831], [-1.538, 0.893, 4.723], [-3.082, 3.554, 4.722], [-6.15, -1.776, 4.723], [-7.685, 0.886, 4.723], [-1.536, 6.222, 4.719], [-4.618, 6.216, 4.73], [-4.614, 0.884, 4.726], [-6.156, 3.55, 4.728], [-7.686, -0.891, 5.345], [-1.537, 4.442, 5.323], [-4.618, -0.89, 5.356], [-6.147, 1.773, 5.352], [-7.691, 4.446, 5.348], [-3.075, 7.11, 5.339], [-3.081, 1.778, 5.342], [-4.623, 4.438, 5.351], [-1.536, 4.442, 7.199], [-3.077, 7.111, 7.23], [-3.081, 1.779, 7.24], [-7.681, -0.894, 7.246], [-7.69, 4.45, 7.253], [-4.627, 4.439, 7.259], [-6.141, 1.775, 7.261], [-4.624, -0.889, 7.269], [-1.531, 2.67, 7.82], [-3.07, 5.328, 7.823], [-7.696, 2.664, 7.832], [-3.076, -0.0, 7.859], [-1.544, 7.988, 7.872], [-4.605, 2.668, 7.888], [-6.162, 0.004, 7.893], [-6.159, 5.334, 7.9], [-1.522, 2.674, 9.691], [-3.064, 5.319, 9.692], [-7.698, 2.662, 9.706], [-3.078, -0.006, 9.761], [-1.556, 7.97, 9.807], [-6.187, 0.016, 9.84], [-6.162, 5.347, 9.86], [-4.587, 2.674, 9.861], [-1.538, 4.439, 10.336], [-3.01, 1.765, 10.369], [-3.099, 7.054, 10.388], [-4.57, 4.497, 10.41], [-7.706, 4.395, 10.412], [-6.175, 1.811, 10.409], [-7.746, -0.911, 10.426], [-4.628, -0.83, 10.444], [-6.951, 2.856, 12.525], [-1.558, 1.781, 12.554], [-6.265, 5.43, 12.571], [-3.635, 5.866, 12.618], [-4.198, 2.98, 12.779], [-1.427, 4.294, 12.846], [-3.669, 0.155, 12.835], [-1.568, 7.534, 12.875], [-6.441, 0.114, 12.93], [-6.238, -2.022, 14.978], [-2.308, 5.124, 15.111], [-4.351, 1.442, 15.165], [-7.138, 3.053, 15.145], [-1.501, 2.264, 15.198], [-4.918, 6.682, 15.187], [-4.402, 3.892, 15.705], [-2.167, 7.497, 15.896], [-6.46, 0.305, 15.915], [-6.25, 5.003, 17.175], [-2.622, 0.516, 17.32], [-8.316, 1.436, 17.292], [-2.717, 2.913, 17.943], [-8.337, 3.847, 17.962], [-4.753, -0.603, 17.956], [-3.545, 5.806, 17.996], [-7.672, -1.318, 18.068], [-5.633, 2.269, 17.9], [-6.61, 5.295, 20.08], [-3.141, 0.844, 20.308], [-1.089, 4.249, 20.128], [-6.004, 0.077, 20.003], [-3.974, 3.695, 19.932], [-1.748, 7.131, 20.193], [-3.865, 6.009, 20.886], [-0.3, 1.528, 20.934], [-5.939, 2.433, 20.639]]}, "structure_relaxed_in_r2scan": {"lattice_angstrom": [[-1.538, 7.993, 0.0], [-7.692, -2.664, 0.0], [3.081, 0.572, 37.309]], "species": ["Ga", "Ga", "Ga", "Sc", "Sc", "Ga", "Ga", "Ga", "Ga", "Sc", "Sc", "Sc", "Sc", "Sc", "C", "C", "C", "C", "C", "C", "C", "C", "Si", "Si", "Si", "Si", "Si", "Si", "Si", "Si", "C", "C", "C", "C", "C", "C", "C", "C", "Si", "Si", "Si", "Si", "Si", "Si", "Si", "Si", "C", "C", "C", "C", "C", "C", "C", "C", "Si", "Si", "Si", "Si", "Si", "Si", "Si", "Si", "C", "C", "C", "C", "C", "C", "C", "C", "Si", "Si", "Si", "Si", "Si", "Si", "Si", "Si", "C", "C", "C", "C", "C", "C", "C", "C", "Si", "Si", "Si", "Si", "Si", "Si", "Si", "Si", "C", "C", "C", "C", "C", "C", "C", "C", "Si", "Si", "Si", "Si", "Si", "Si", "Si", "Si", "C", "C", "C", "C", "C", "C", "C", "C", "Si", "Si", "Si", "Si", "Si", "Si", "Si", "Si", "C", "C", "C", "C", "C", "C", "C", "C", "Si", "Si", "Si", "Si", "Si", "Si", "Si", "Si", "C", "C", "C", "C", "C", "C", "C", "C", "Si", "Si", "Si", "Si", "Si", "Si", "Si", "Si", "Ga", "Ga", "Sc", "Ga", "Sc", "Ga", "Ga", "Sc", "Sc", "Ga", "Ga", "Ga", "Sc", "Sc", "Sc", "Ga", "Ga", "Ga", "Ga", "Ga", "Ga", "Ga", "Ga", "Ga", "Sc", "Sc", "Sc", "Sc", "Sc", "Sc", "Ga", "Ga", "Ga", "Ga", "Ga", "Ga"], "cartesian_positions_angstrom": [[-2.454, 4.968, -15.082], [-4.145, 1.479, -14.465], [-6.411, -2.474, -14.472], [-7.041, 2.595, -14.508], [-1.149, 2.164, -14.48], [-4.649, 4.091, -14.234], [-2.8, 7.31, -14.234], [-5.765, -0.22, -13.549], [-7.742, 0.901, -12.352], [-2.707, 5.113, -12.174], [-6.178, 5.291, -12.06], [-3.056, 0.045, -12.065], [-7.654, -2.423, -11.957], [-4.798, 2.514, -11.952], [-4.635, 6.229, -10.494], [-3.099, 3.578, -10.433], [-1.572, 6.222, -10.436], [-6.128, 3.564, -10.412], [-1.536, 0.858, -10.408], [-4.565, 0.917, -10.39], [-6.154, -1.833, -10.392], [-7.688, 0.884, -10.322], [-4.655, -0.865, -9.793], [-7.703, 4.377, -9.758], [-3.027, 1.816, -9.756], [-1.529, 4.435, -9.763], [-4.603, 4.46, -9.755], [-3.086, 7.084, -9.755], [-6.168, 1.767, -9.748], [-7.692, -0.873, -9.745], [-4.615, -0.889, -7.89], [-7.696, 4.425, -7.865], [-3.064, 1.789, -7.863], [-1.545, 4.444, -7.865], [-4.616, 4.455, -7.864], [-3.091, 7.098, -7.863], [-6.145, 1.779, -7.862], [-7.689, -0.898, -7.859], [-6.16, 5.33, -7.246], [-3.081, 0.005, -7.246], [-1.543, 7.984, -7.241], [-4.61, 2.671, -7.241], [-6.148, -0.002, -7.242], [-7.692, 2.66, -7.234], [-1.534, 2.667, -7.232], [-3.079, 5.33, -7.23], [-6.151, -0.002, -5.346], [-7.692, 2.662, -5.341], [-3.079, 0.001, -5.348], [-4.614, 2.668, -5.345], [-6.156, 5.33, -5.347], [-0.002, -0.003, -5.345], [-1.536, 2.666, -5.34], [-3.077, 5.329, -5.339], [-7.691, -0.889, -4.721], [-1.538, 4.441, -4.716], [-4.615, -0.888, -4.721], [-6.152, 1.776, -4.721], [-7.692, 4.44, -4.721], [-3.079, 7.105, -4.72], [-3.077, 1.777, -4.721], [-4.616, 4.442, -4.72], [-7.692, -0.888, -2.831], [-1.538, 4.441, -2.831], [-4.615, -0.888, -2.831], [-6.153, 1.776, -2.831], [-7.692, 4.441, -2.831], [-3.077, 7.105, -2.831], [-3.077, 1.776, -2.831], [-4.615, 4.441, -2.831], [-1.538, 0.888, -2.204], [-3.077, 3.553, -2.204], [-6.153, -1.776, -2.204], [-7.692, 0.888, -2.204], [-1.538, 6.217, -2.204], [-4.615, 6.217, -2.204], [-4.615, 0.888, -2.204], [-6.153, 3.553, -2.204], [-1.538, 0.888, -0.317], [-3.077, 3.553, -0.317], [-6.153, -1.776, -0.317], [-7.692, 0.888, -0.317], [-1.538, 6.217, -0.317], [-4.615, 6.217, -0.317], [-4.615, 0.888, -0.317], [-6.153, 3.553, -0.317], [-6.153, 0.0, 0.314], [-7.692, 2.664, 0.314], [-3.077, 0.0, 0.314], [-4.615, 2.664, 0.314], [-6.153, 5.329, 0.314], [0.0, 0.0, 0.314], [-1.538, 2.664, 0.314], [-3.077, 5.329, 0.314], [-6.153, 0.0, 2.206], [-7.692, 2.664, 2.206], [-3.077, 0.0, 2.206], [-4.615, 2.664, 2.206], [-6.153, 5.329, 2.206], [0.0, 0.0, 2.206], [-1.538, 2.664, 2.206], [-3.077, 5.329, 2.206], [-1.538, 0.888, 2.831], [-3.077, 3.553, 2.831], [-6.153, -1.776, 2.831], [-7.692, 0.888, 2.831], [-1.538, 6.217, 2.831], [-4.615, 6.217, 2.831], [-4.615, 0.888, 2.831], [-6.153, 3.553, 2.831], [-1.535, 0.889, 4.721], [-3.079, 3.551, 4.718], [-6.148, -1.778, 4.718], [-7.685, 0.884, 4.719], [-1.536, 6.221, 4.717], [-4.616, 6.214, 4.725], [-4.613, 0.885, 4.721], [-6.156, 3.548, 4.722], [-7.682, -0.895, 5.346], [-1.535, 4.44, 5.328], [-4.615, -0.89, 5.355], [-6.146, 1.772, 5.352], [-7.689, 4.443, 5.35], [-3.076, 7.106, 5.344], [-3.077, 1.774, 5.346], [-4.62, 4.435, 5.348], [-1.535, 4.443, 7.199], [-3.081, 7.108, 7.23], [-3.076, 1.777, 7.236], [-7.677, -0.9, 7.239], [-7.689, 4.447, 7.246], [-4.624, 4.435, 7.241], [-6.145, 1.774, 7.249], [-4.623, -0.886, 7.256], [-1.522, 2.667, 7.826], [-3.075, 5.322, 7.83], [-7.692, 2.664, 7.845], [-3.081, -0.003, 7.876], [-1.545, 7.979, 7.878], [-4.605, 2.663, 7.884], [-6.159, 0.004, 7.896], [-6.152, 5.336, 7.89], [-1.511, 2.678, 9.684], [-3.081, 5.309, 9.697], [-7.697, 2.67, 9.717], [-3.092, -0.003, 9.774], [-1.562, 7.961, 9.799], [-6.184, 0.022, 9.825], [-6.161, 5.36, 9.806], [-4.598, 2.671, 9.817], [-1.545, 4.438, 10.348], [-3.003, 1.779, 10.372], [-3.122, 7.046, 10.38], [-4.612, 4.478, 10.407], [-7.682, 4.421, 10.412], [-6.169, 1.815, 10.422], [-7.73, -0.92, 10.43], [-4.647, -0.835, 10.486], [-6.974, 2.803, 12.646], [-1.725, 1.779, 12.575], [-6.26, 5.357, 12.666], [-3.624, 5.9, 12.728], [-4.237, 2.948, 12.667], [-1.461, 4.275, 12.837], [-3.567, 0.067, 13.142], [-1.564, 7.66, 12.619], [-6.41, 0.026, 12.81], [-6.482, -2.095, 14.884], [-2.447, 4.983, 15.041], [-4.633, 1.407, 14.977], [-7.388, 3.082, 15.318], [-1.782, 2.179, 15.3], [-5.339, 6.658, 15.553], [-4.602, 3.841, 15.47], [-2.403, 7.393, 15.603], [-6.581, 0.181, 15.748], [-5.656, 4.456, 17.634], [-2.071, 0.022, 17.686], [-7.883, 1.009, 17.566], [-2.137, 2.368, 18.184], [-7.766, 3.361, 18.193], [-4.109, -1.157, 18.288], [-2.863, 5.252, 17.839], [-7.0, -1.85, 17.899], [-4.983, 1.631, 17.804], [-6.16, 4.901, 20.424], [-2.681, 0.365, 20.666], [-0.663, 3.749, 20.37], [-5.608, -0.344, 19.98], [-3.58, 3.26, 19.902], [-1.374, 6.724, 20.175], [-3.235, 5.429, 21.063], [0.318, 0.992, 21.06], [-5.339, 1.891, 20.761]]}}, {"contact_face": "(001)", "contact_strains_percent": [6.9, -0.4], "area_angstrom2": 57.4, "formula": "C64Ga24Sc17Si63", "electron_barrier_eV": 0.93, "hole_barrier_eV": 1.98, "interface_energy_J_per_m2": 1.52, "rough_electron_barrier_at_the_opposite_face_eV": 0.99, "k_mesh": [4, 4, 1], "largest_force_eV_per_angstrom": 0.181, "relaxation_settled": true, "thickest_mixed_layer_angstrom": 0.0, "contact_atoms": 41, "contact_atoms_over_3.6_angstrom_from_the_semiconductors": 26, "structure_from_the_learned_potential": {"lattice_angstrom": [[-1.538, 7.993, 0.0], [-6.153, -5.329, 0.0], [2.244, 4.815, 36.182]], "species": ["Ga", "Ga", "Ga", "Ga", "Ga", "Ga", "Ga", "Ga", "Sc", "Sc", "Sc", "Sc", "Sc", "C", "C", "C", "C", "C", "C", "C", "Si", "Si", "Si", "Si", "Si", "Si", "Si", "C", "C", "C", "C", "C", "C", "C", "Si", "Si", "Si", "Si", "Si", "Si", "Si", "C", "C", "C", "C", "C", "C", "C", "Si", "Si", "Si", "Si", "Si", "Si", "Si", "C", "C", "C", "C", "C", "C", "C", "Si", "Si", "Si", "Si", "Si", "Si", "Si", "C", "C", "C", "C", "C", "C", "C", "Si", "Si", "Si", "Si", "Si", "Si", "Si", "C", "C", "C", "C", "C", "C", "C", "Si", "Si", "Si", "Si", "Si", "Si", "Si", "C", "C", "C", "C", "C", "C", "C", "Si", "Si", "Si", "Si", "Si", "Si", "Si", "C", "C", "C", "C", "C", "C", "C", "Si", "Si", "Si", "Si", "Si", "Si", "Si", "C", "C", "C", "C", "C", "C", "C", "Si", "Si", "Si", "Si", "Si", "Si", "Si", "C", "Sc", "Sc", "Sc", "Sc", "Ga", "Ga", "Ga", "Ga", "Ga", "Ga", "Ga", "Ga", "Sc", "Sc", "Sc", "Sc", "Ga", "Ga", "Ga", "Ga", "Ga", "Ga", "Ga", "Ga", "Sc", "Sc", "Sc", "Sc"], "cartesian_positions_angstrom": [[-2.073, 3.535, -14.89], [-6.274, 3.118, -14.905], [-4.771, 0.803, -14.807], [-4.357, 5.49, -14.556], [-2.114, 6.682, -14.207], [-6.456, -0.633, -13.518], [-0.515, 1.097, -13.584], [-3.98, 2.897, -13.371], [-3.26, 0.126, -12.246], [-6.3, 1.817, -12.186], [-4.607, -2.915, -12.144], [-2.914, 5.345, -11.957], [-1.528, 2.707, -11.861], [-3.077, -1.775, -10.554], [-4.66, 0.887, -10.454], [-1.643, 0.922, -10.42], [-6.141, 3.5, -10.415], [-6.124, -1.879, -10.4], [-1.513, 6.258, -10.383], [-3.001, 3.618, -10.374], [-4.647, -0.902, -9.826], [-1.541, -0.83, -9.799], [-4.597, 4.404, -9.793], [-3.153, 1.815, -9.757], [-6.166, -3.644, -9.751], [-1.443, 4.474, -9.714], [-6.141, 1.764, -9.658], [-4.609, -0.895, -7.908], [-1.552, -0.886, -7.896], [-4.614, 4.452, -7.895], [-3.096, 1.79, -7.865], [-6.164, -3.578, -7.862], [-1.515, 4.444, -7.842], [-6.149, 1.774, -7.812], [-4.619, -2.667, -7.256], [-3.086, 0.002, -7.252], [-3.075, 5.335, -7.25], [-1.542, 2.658, -7.236], [-0.016, -0.01, -7.22], [-6.133, -0.011, -7.214], [-4.613, 2.681, -7.217], [-4.616, -2.666, -5.358], [-6.147, -0.004, -5.334], [-3.081, -0.0, -5.355], [-4.615, 2.672, -5.336], [-0.006, -0.005, -5.338], [-1.54, 2.662, -5.346], [-3.078, 5.331, -5.355], [-6.154, -3.553, -4.72], [-1.54, 4.439, -4.72], [-4.612, -0.892, -4.717], [-6.153, 1.776, -4.714], [-1.544, -0.889, -4.718], [-3.077, 1.775, -4.718], [-4.615, 4.446, -4.718], [-6.153, -3.553, -2.831], [-1.538, 4.441, -2.831], [-4.615, -0.888, -2.831], [-6.153, 1.776, -2.831], [-1.538, -0.888, -2.831], [-3.077, 1.776, -2.831], [-4.615, 4.441, -2.831], [-1.538, 0.888, -2.204], [-3.077, 3.553, -2.204], [-6.153, -1.776, -2.204], [-1.538, 6.217, -2.204], [-3.077, -1.776, -2.204], [-4.615, 0.888, -2.204], [-6.153, 3.553, -2.204], [-1.538, 0.888, -0.317], [-3.077, 3.553, -0.317], [-6.153, -1.776, -0.317], [-1.538, 6.217, -0.317], [-3.077, -1.776, -0.317], [-4.615, 0.888, -0.317], [-6.153, 3.553, -0.317], [-4.615, -2.664, 0.314], [-6.153, 0.0, 0.314], [-3.077, 0.0, 0.314], [-4.615, 2.664, 0.314], [0.0, 0.0, 0.314], [-1.538, 2.664, 0.314], [-3.077, 5.329, 0.314], [-4.615, -2.664, 2.206], [-6.153, 0.0, 2.206], [-3.077, 0.0, 2.206], [-4.615, 2.664, 2.206], [0.0, 0.0, 2.206], [-1.538, 2.664, 2.206], [-3.077, 5.329, 2.206], [-1.538, 0.888, 2.831], [-3.077, 3.553, 2.831], [-6.153, -1.776, 2.831], [-1.538, 6.217, 2.831], [-3.077, -1.776, 2.831], [-4.615, 0.888, 2.831], [-6.153, 3.553, 2.831], [-1.533, 0.892, 4.722], [-3.076, 3.558, 4.718], [-6.152, -1.783, 4.726], [-1.536, 6.215, 4.72], [-3.076, -1.77, 4.728], [-4.621, 0.889, 4.727], [-6.155, 3.548, 4.731], [-6.149, -3.557, 5.363], [-1.532, 4.44, 5.341], [-4.622, -0.889, 5.35], [-6.163, 1.772, 5.359], [-1.528, -0.881, 5.34], [-3.077, 1.78, 5.328], [-4.616, 4.443, 5.34], [-3.081, 1.782, 7.205], [-4.611, 4.439, 7.229], [-1.524, -0.872, 7.235], [-1.528, 4.445, 7.234], [-4.626, -0.89, 7.252], [-6.178, 1.77, 7.275], [-6.146, -3.55, 7.282], [-3.076, 0.008, 7.815], [-3.068, 5.338, 7.825], [-4.622, 2.653, 7.837], [-1.555, 2.672, 7.847], [-4.59, -2.665, 7.886], [-6.16, -0.006, 7.905], [-0.007, 0.013, 7.931], [-3.068, 0.009, 9.682], [-3.053, 5.354, 9.696], [-4.622, 2.62, 9.716], [-1.577, 2.697, 9.736], [-4.552, -2.665, 9.815], [-6.159, -0.009, 9.88], [-0.017, 0.056, 9.924], [-4.5, 4.363, 10.348], [-3.093, 1.743, 10.358], [-1.607, -0.908, 10.384], [-4.545, -0.862, 10.386], [-1.61, 4.449, 10.435], [-6.172, -3.391, 10.432], [-6.131, 1.798, 10.489], [-6.26, -2.943, 12.24], [-4.023, -2.688, 12.519], [-0.331, 0.161, 12.526], [-6.185, -0.395, 12.673], [-2.407, 2.877, 12.788], [-3.348, 0.252, 12.704], [-5.306, 2.376, 13.071], [-2.718, 5.593, 13.371], [-6.214, -2.861, 14.224], [-4.239, 4.221, 14.873], [-1.762, 0.772, 14.928], [-7.267, 1.539, 14.897], [-4.317, -1.378, 14.968], [-1.433, 4.066, 15.888], [-4.435, 1.364, 15.676], [-2.103, -1.355, 16.742], [-5.193, -3.996, 16.65], [-1.964, 1.584, 17.357], [-5.036, -1.094, 17.422], [-6.879, 1.089, 17.362], [-3.859, 3.738, 17.365], [-3.43, 0.237, 18.854], [-6.573, -2.481, 18.928], [-2.303, 5.085, 18.844], [-5.397, 2.436, 18.832], [-0.53, 0.009, 19.414], [-3.63, -2.68, 19.475], [-3.073, 2.689, 20.445], [-5.965, 0.009, 20.32]]}, "structure_relaxed_in_r2scan": {"lattice_angstrom": [[-1.538, 7.993, 0.0], [-6.153, -5.329, 0.0], [2.334, 4.82, 36.202]], "species": ["Ga", "Ga", "Ga", "Ga", "Ga", "Ga", "Ga", "Ga", "Sc", "Sc", "Sc", "Sc", "Sc", "C", "C", "C", "C", "C", "C", "C", "Si", "Si", "Si", "Si", "Si", "Si", "Si", "C", "C", "C", "C", "C", "C", "C", "Si", "Si", "Si", "Si", "Si", "Si", "Si", "C", "C", "C", "C", "C", "C", "C", "Si", "Si", "Si", "Si", "Si", "Si", "Si", "C", "C", "C", "C", "C", "C", "C", "Si", "Si", "Si", "Si", "Si", "Si", "Si", "C", "C", "C", "C", "C", "C", "C", "Si", "Si", "Si", "Si", "Si", "Si", "Si", "C", "C", "C", "C", "C", "C", "C", "Si", "Si", "Si", "Si", "Si", "Si", "Si", "C", "C", "C", "C", "C", "C", "C", "Si", "Si", "Si", "Si", "Si", "Si", "Si", "C", "C", "C", "C", "C", "C", "C", "Si", "Si", "Si", "Si", "Si", "Si", "Si", "C", "C", "C", "C", "C", "C", "C", "Si", "Si", "Si", "Si", "Si", "Si", "Si", "C", "Sc", "Sc", "Sc", "Sc", "Ga", "Ga", "Ga", "Ga", "Ga", "Ga", "Ga", "Ga", "Sc", "Sc", "Sc", "Sc", "Ga", "Ga", "Ga", "Ga", "Ga", "Ga", "Ga", "Ga", "Sc", "Sc", "Sc", "Sc"], "cartesian_positions_angstrom": [[-2.112, 3.337, -15.102], [-6.416, 3.125, -14.912], [-4.654, 0.4, -14.699], [-4.545, 6.022, -14.517], [-2.291, 7.106, -13.994], [-6.788, -0.608, -13.743], [-0.584, 1.666, -13.895], [-4.039, 2.797, -13.65], [-3.035, 0.109, -12.291], [-6.201, 1.638, -12.266], [-4.609, -2.95, -12.217], [-2.966, 5.334, -12.027], [-1.535, 2.739, -11.743], [-3.073, -1.778, -10.54], [-4.644, 0.879, -10.448], [-1.617, 0.918, -10.414], [-6.144, 3.504, -10.449], [-6.12, -1.855, -10.382], [-1.511, 6.235, -10.389], [-3.014, 3.614, -10.356], [-4.625, -0.896, -9.826], [-1.526, -0.85, -9.81], [-4.606, 4.415, -9.801], [-3.15, 1.792, -9.747], [-6.142, -3.631, -9.748], [-1.461, 4.486, -9.699], [-6.141, 1.766, -9.697], [-4.604, -0.897, -7.9], [-1.547, -0.891, -7.896], [-4.616, 4.448, -7.894], [-3.091, 1.786, -7.858], [-6.157, -3.579, -7.86], [-1.513, 4.442, -7.831], [-6.146, 1.774, -7.834], [-4.615, -2.666, -7.254], [-3.08, -0.004, -7.252], [-3.076, 5.332, -7.251], [-1.537, 2.656, -7.237], [-0.008, -0.015, -7.229], [-6.128, -0.008, -7.223], [-4.614, 2.677, -7.226], [-4.615, -2.666, -5.352], [-6.143, -0.002, -5.335], [-3.076, -0.002, -5.351], [-4.614, 2.671, -5.338], [-0.003, -0.008, -5.339], [-1.537, 2.659, -5.343], [-3.076, 5.328, -5.351], [-6.152, -3.556, -4.721], [-1.536, 4.439, -4.722], [-4.61, -0.892, -4.718], [-6.151, 1.775, -4.716], [-1.541, -0.891, -4.719], [-3.076, 1.774, -4.72], [-4.615, 4.444, -4.719], [-6.153, -3.553, -2.831], [-1.538, 4.441, -2.831], [-4.615, -0.888, -2.831], [-6.153, 1.776, -2.831], [-1.538, -0.888, -2.831], [-3.077, 1.776, -2.831], [-4.615, 4.441, -2.831], [-1.538, 0.888, -2.204], [-3.077, 3.553, -2.204], [-6.153, -1.776, -2.204], [-1.538, 6.217, -2.204], [-3.077, -1.776, -2.204], [-4.615, 0.888, -2.204], [-6.153, 3.553, -2.204], [-1.538, 0.888, -0.317], [-3.077, 3.553, -0.317], [-6.153, -1.776, -0.317], [-1.538, 6.217, -0.317], [-3.077, -1.776, -0.317], [-4.615, 0.888, -0.317], [-6.153, 3.553, -0.317], [-4.615, -2.664, 0.314], [-6.153, 0.0, 0.314], [-3.077, 0.0, 0.314], [-4.615, 2.664, 0.314], [0.0, 0.0, 0.314], [-1.538, 2.664, 0.314], [-3.077, 5.329, 0.314], [-4.615, -2.664, 2.206], [-6.153, 0.0, 2.206], [-3.077, 0.0, 2.206], [-4.615, 2.664, 2.206], [0.0, 0.0, 2.206], [-1.538, 2.664, 2.206], [-3.077, 5.329, 2.206], [-1.538, 0.888, 2.831], [-3.077, 3.553, 2.831], [-6.153, -1.776, 2.831], [-1.538, 6.217, 2.831], [-3.077, -1.776, 2.831], [-4.615, 0.888, 2.831], [-6.153, 3.553, 2.831], [-1.536, 0.889, 4.716], [-3.074, 3.554, 4.714], [-6.152, -1.783, 4.72], [-1.538, 6.217, 4.715], [-3.075, -1.773, 4.725], [-4.622, 0.887, 4.722], [-6.152, 3.546, 4.723], [-6.148, -3.561, 5.353], [-1.532, 4.442, 5.339], [-4.621, -0.89, 5.351], [-6.163, 1.771, 5.362], [-1.53, -0.883, 5.346], [-3.08, 1.777, 5.332], [-4.613, 4.439, 5.343], [-3.082, 1.776, 7.202], [-4.608, 4.432, 7.226], [-1.525, -0.879, 7.237], [-1.529, 4.444, 7.222], [-4.623, -0.89, 7.245], [-6.174, 1.766, 7.274], [-6.142, -3.559, 7.254], [-3.074, 0.004, 7.832], [-3.068, 5.331, 7.84], [-4.619, 2.646, 7.858], [-1.549, 2.666, 7.827], [-4.591, -2.669, 7.876], [-6.16, -0.01, 7.908], [-0.006, 0.011, 7.935], [-3.068, 0.006, 9.696], [-3.057, 5.34, 9.706], [-4.614, 2.613, 9.733], [-1.554, 2.679, 9.68], [-4.56, -2.665, 9.78], [-6.165, -0.01, 9.873], [-0.013, 0.056, 9.93], [-4.508, 4.358, 10.383], [-3.056, 1.748, 10.386], [-1.609, -0.922, 10.412], [-4.552, -0.869, 10.371], [-1.611, 4.408, 10.42], [-6.169, -3.377, 10.42], [-6.13, 1.797, 10.491], [-6.249, -2.898, 12.212], [-3.999, -2.662, 12.544], [-0.341, 0.202, 12.527], [-6.201, -0.371, 12.605], [-2.473, 2.927, 12.795], [-3.389, 0.286, 12.896], [-5.341, 2.412, 13.212], [-2.732, 5.652, 13.464], [-6.288, -2.729, 14.164], [-4.233, 4.201, 14.868], [-1.765, 0.941, 14.948], [-7.181, 1.509, 14.882], [-4.401, -1.341, 14.962], [-1.425, 4.044, 16.021], [-4.391, 1.391, 15.927], [-2.093, -1.312, 16.591], [-5.21, -3.949, 16.513], [-1.878, 1.575, 17.397], [-4.977, -1.176, 17.439], [-6.961, 1.173, 17.337], [-3.924, 3.935, 17.386], [-3.33, 0.129, 18.794], [-6.491, -2.513, 18.96], [-2.383, 5.218, 18.856], [-5.466, 2.578, 18.656], [-0.537, 0.033, 19.456], [-3.646, -2.627, 19.674], [-3.047, 2.649, 20.142], [-5.908, 0.076, 20.073]]}}, {"contact_face": "(112)", "contact_strains_percent": [4.9, -4.1], "area_angstrom2": 41.0, "formula": "C45Ga18Sc11Si45", "electron_barrier_eV": 0.75, "hole_barrier_eV": 2.16, "interface_energy_J_per_m2": 1.61, "rough_electron_barrier_at_the_opposite_face_eV": 1.21, "k_mesh": [6, 4, 1], "largest_force_eV_per_angstrom": 0.069, "relaxation_settled": true, "thickest_mixed_layer_angstrom": 0.0, "contact_atoms": 29, "contact_atoms_over_3.6_angstrom_from_the_semiconductors": 18, "structure_from_the_learned_potential": {"lattice_angstrom": [[0.0, 5.329, 0.0], [-7.692, -2.664, 0.0], [3.257, 2.926, 35.741]], "species": ["Ga", "Sc", "Ga", "Ga", "Ga", "Sc", "Ga", "Sc", "Sc", "C", "C", "C", "C", "C", "Si", "Si", "Si", "Si", "Si", "C", "C", "C", "C", "C", "Si", "Si", "Si", "Si", "Si", "C", "C", "C", "C", "C", "Si", "Si", "Si", "Si", "Si", "C", "C", "C", "C", "C", "Si", "Si", "Si", "Si", "Si", "C", "C", "C", "C", "C", "Si", "Si", "Si", "Si", "Si", "C", "C", "C", "C", "C", "Si", "Si", "Si", "Si", "Si", "C", "C", "C", "C", "C", "Si", "Si", "Si", "Si", "Si", "C", "C", "C", "C", "C", "Si", "Si", "Si", "Si", "Si", "C", "C", "C", "C", "C", "Si", "Si", "Si", "Si", "Si", "Ga", "Sc", "Ga", "Sc", "Ga", "Ga", "Sc", "Ga", "Ga", "Sc", "Ga", "Ga", "Ga", "Sc", "Ga", "Sc", "Ga", "Ga", "Ga", "Sc"], "cartesian_positions_angstrom": [[-0.15, 4.02, -15.06], [-3.278, 3.927, -14.922], [-6.009, 2.908, -14.319], [-2.823, 1.17, -13.657], [-1.028, 2.708, -13.096], [-6.005, -0.073, -12.303], [-2.878, -0.881, -12.263], [-0.216, -0.021, -12.122], [-4.605, 2.538, -11.902], [-6.154, -1.763, -10.489], [-7.664, 0.912, -10.403], [-4.655, 0.889, -10.402], [-1.509, 0.817, -10.385], [-3.11, 3.549, -10.351], [-0.012, 1.799, -9.819], [-3.022, 1.708, -9.799], [-4.634, -0.854, -9.737], [-1.532, 4.401, -9.739], [-6.181, 1.777, -9.725], [-7.686, -0.887, -7.894], [-3.077, 1.771, -7.891], [-4.629, -0.887, -7.859], [-6.152, 1.793, -7.848], [-1.536, 4.426, -7.852], [-1.534, 2.653, -7.24], [-4.608, 2.664, -7.236], [-0.005, 0.008, -7.235], [-3.077, -0.004, -7.238], [-6.163, 0.005, -7.233], [-6.158, 0.0, -5.343], [-3.079, 0.0, -5.347], [-4.612, 2.664, -5.345], [-0.002, 0.003, -5.344], [-1.539, 2.659, -5.347], [-0.002, 1.776, -4.717], [-4.616, -0.888, -4.72], [-6.154, 1.778, -4.721], [-1.539, 4.439, -4.722], [-3.076, 1.775, -4.718], [0.0, 1.776, -2.831], [-4.615, -0.888, -2.831], [-6.153, 1.776, -2.831], [-1.538, 4.441, -2.831], [-3.077, 1.776, -2.831], [-1.538, 0.888, -2.204], [-6.153, -1.776, -2.204], [0.0, 3.553, -2.204], [-3.077, 3.553, -2.204], [-4.615, 0.888, -2.204], [-1.538, 0.888, -0.317], [-6.153, -1.776, -0.317], [0.0, 3.553, -0.317], [-3.077, 3.553, -0.317], [-4.615, 0.888, -0.317], [-6.153, 0.0, 0.314], [-3.077, 0.0, 0.314], [-4.615, 2.664, 0.314], [0.0, 0.0, 0.314], [-1.538, 2.664, 0.314], [-6.153, 0.0, 2.206], [-3.077, 0.0, 2.206], [-4.615, 2.664, 2.206], [0.0, 0.0, 2.206], [-1.538, 2.664, 2.206], [-1.538, 0.888, 2.831], [-6.153, -1.776, 2.831], [0.0, 3.553, 2.831], [-3.077, 3.553, 2.831], [-4.615, 0.888, 2.831], [-1.538, 0.896, 4.719], [-6.15, -1.78, 4.727], [0.003, 3.556, 4.724], [-3.081, 3.555, 4.725], [-4.62, 0.883, 4.724], [0.009, 1.778, 5.34], [-4.619, -0.888, 5.359], [-6.151, 1.772, 5.357], [-1.541, 4.449, 5.332], [-3.084, 1.775, 5.337], [-1.544, 4.453, 7.216], [-3.087, 1.774, 7.226], [-7.675, -0.888, 7.233], [-4.623, -0.885, 7.275], [-6.149, 1.77, 7.269], [-1.538, 2.666, 7.79], [-7.695, 2.664, 7.846], [-3.077, 0.005, 7.868], [-4.609, 2.666, 7.885], [-6.159, 0.001, 7.918], [-1.532, 2.656, 9.63], [-0.004, 5.322, 9.745], [-3.066, -0.001, 9.796], [-4.589, 2.675, 9.81], [-6.172, 0.012, 9.894], [-1.526, 4.383, 10.338], [-3.016, 1.789, 10.373], [-0.096, 1.743, 10.392], [-6.149, 1.848, 10.435], [-4.594, -0.88, 10.476], [-2.076, 2.856, 12.42], [-6.533, 0.045, 12.524], [-5.713, 2.688, 12.892], [-0.946, 0.21, 12.925], [-3.938, -0.686, 13.028], [-0.965, 2.506, 14.624], [-3.756, 1.46, 14.828], [-6.814, 1.461, 14.925], [-2.989, 4.103, 15.503], [-5.913, -1.258, 15.481], [-1.122, 0.374, 15.942], [-5.664, 1.219, 17.108], [-3.785, 2.786, 17.539], [-0.813, 2.891, 17.486], [-7.662, -2.456, 18.164], [-2.984, 0.105, 18.277], [-5.795, -0.874, 18.473], [-2.712, 2.54, 19.837], [-0.956, 4.246, 20.1], [-5.483, 1.634, 19.942]]}, "structure_relaxed_in_r2scan": {"lattice_angstrom": [[0.0, 5.329, 0.0], [-7.692, -2.664, 0.0], [3.209, 3.024, 35.76]], "species": ["Ga", "Sc", "Ga", "Ga", "Ga", "Sc", "Ga", "Sc", "Sc", "C", "C", "C", "C", "C", "Si", "Si", "Si", "Si", "Si", "C", "C", "C", "C", "C", "Si", "Si", "Si", "Si", "Si", "C", "C", "C", "C", "C", "Si", "Si", "Si", "Si", "Si", "C", "C", "C", "C", "C", "Si", "Si", "Si", "Si", "Si", "C", "C", "C", "C", "C", "Si", "Si", "Si", "Si", "Si", "C", "C", "C", "C", "C", "Si", "Si", "Si", "Si", "Si", "C", "C", "C", "C", "C", "Si", "Si", "Si", "Si", "Si", "C", "C", "C", "C", "C", "Si", "Si", "Si", "Si", "Si", "C", "C", "C", "C", "C", "Si", "Si", "Si", "Si", "Si", "Ga", "Sc", "Ga", "Sc", "Ga", "Ga", "Sc", "Ga", "Ga", "Sc", "Ga", "Ga", "Ga", "Sc", "Ga", "Sc", "Ga", "Ga", "Ga", "Sc"], "cartesian_positions_angstrom": [[-0.121, 4.005, -15.062], [-3.297, 3.912, -14.945], [-5.984, 2.88, -14.293], [-2.891, 1.142, -13.639], [-1.018, 2.658, -13.167], [-5.994, -0.108, -12.359], [-2.86, -0.982, -12.306], [-0.242, -0.033, -12.144], [-4.647, 2.535, -11.837], [-6.162, -1.763, -10.479], [-7.664, 0.915, -10.404], [-4.657, 0.884, -10.391], [-1.507, 0.843, -10.373], [-3.111, 3.554, -10.37], [-0.018, 1.807, -9.808], [-3.022, 1.719, -9.789], [-4.636, -0.854, -9.738], [-1.535, 4.417, -9.756], [-6.193, 1.771, -9.718], [-7.682, -0.879, -7.888], [-3.076, 1.777, -7.887], [-4.627, -0.883, -7.86], [-6.151, 1.798, -7.844], [-1.538, 4.431, -7.861], [-1.533, 2.66, -7.245], [-4.608, 2.669, -7.237], [-0.005, 0.014, -7.239], [-3.075, 0.001, -7.244], [-6.16, 0.009, -7.233], [-6.154, 0.004, -5.341], [-3.077, 0.003, -5.348], [-4.61, 2.668, -5.343], [-0.001, 0.006, -5.343], [-1.537, 2.662, -5.347], [-0.001, 1.779, -4.718], [-4.614, -0.885, -4.72], [-6.153, 1.781, -4.721], [-1.538, 4.441, -4.723], [-3.075, 1.778, -4.719], [0.0, 1.776, -2.831], [-4.615, -0.888, -2.831], [-6.153, 1.776, -2.831], [-1.538, 4.441, -2.831], [-3.077, 1.776, -2.831], [-1.538, 0.888, -2.204], [-6.153, -1.776, -2.204], [0.0, 3.553, -2.204], [-3.077, 3.553, -2.204], [-4.615, 0.888, -2.204], [-1.538, 0.888, -0.317], [-6.153, -1.776, -0.317], [0.0, 3.553, -0.317], [-3.077, 3.553, -0.317], [-4.615, 0.888, -0.317], [-6.153, 0.0, 0.314], [-3.077, 0.0, 0.314], [-4.615, 2.664, 0.314], [0.0, 0.0, 0.314], [-1.538, 2.664, 0.314], [-6.153, 0.0, 2.206], [-3.077, 0.0, 2.206], [-4.615, 2.664, 2.206], [0.0, 0.0, 2.206], [-1.538, 2.664, 2.206], [-1.538, 0.888, 2.831], [-6.153, -1.776, 2.831], [0.0, 3.553, 2.831], [-3.077, 3.553, 2.831], [-4.615, 0.888, 2.831], [-1.53, 0.891, 4.717], [-6.141, -1.785, 4.725], [0.008, 3.552, 4.722], [-3.076, 3.551, 4.725], [-4.611, 0.88, 4.721], [0.019, 1.773, 5.339], [-4.612, -0.891, 5.362], [-6.141, 1.766, 5.354], [-1.535, 4.445, 5.335], [-3.076, 1.769, 5.34], [-1.532, 4.445, 7.214], [-3.074, 1.765, 7.225], [-7.661, -0.896, 7.226], [-4.61, -0.889, 7.278], [-6.131, 1.761, 7.258], [-1.521, 2.656, 7.795], [-7.678, 2.651, 7.84], [-3.061, -0.004, 7.886], [-4.593, 2.661, 7.889], [-6.149, -0.004, 7.925], [-1.511, 2.637, 9.628], [0.027, 5.29, 9.72], [-3.042, -0.012, 9.818], [-4.565, 2.667, 9.804], [-6.156, -0.005, 9.907], [-1.486, 4.357, 10.368], [-2.994, 1.787, 10.388], [-0.088, 1.693, 10.398], [-6.117, 1.84, 10.428], [-4.571, -0.894, 10.497], [-2.149, 2.835, 12.438], [-6.566, 0.063, 12.489], [-5.915, 2.706, 12.884], [-1.051, 0.182, 13.017], [-4.044, -0.869, 13.129], [-0.999, 2.535, 14.622], [-3.822, 1.513, 14.774], [-6.838, 1.474, 14.91], [-3.017, 4.186, 15.547], [-5.951, -1.253, 15.529], [-1.127, 0.414, 15.949], [-5.654, 1.23, 17.059], [-3.798, 2.787, 17.5], [-0.876, 2.962, 17.482], [-7.721, -2.358, 18.183], [-3.026, 0.148, 18.291], [-5.853, -0.799, 18.5], [-2.774, 2.6, 19.841], [-1.01, 4.314, 20.097], [-5.575, 1.728, 19.918]]}}], "notes_on_the_results": {"notes": ["the search could add or remove atoms at the chemical potentials given, as if from a reservoir, and the interface energy includes what that gained; had the two crystals been their only source, with pure elements left over, the same cells would give 2.14 J/m², or less if those elements reacted in turn"]}, "run_times": ["structure search with the learned potential PET-MAD, 5 runs (119 to 194 atoms): 648 to 1,182 s each on 16 vCPUs (AMD EPYC).", "r²SCAN relaxation in our DFT code, 4 runs (119 to 194 atoms): 106 to 540 s each on 16 vCPUs (AMD EPYC).", "r²SCAN single point in our DFT code (166 atoms): 1,476 s on 16 vCPUs (Intel Xeon).", "r²SCAN single point in our DFT code, 3 runs (119 to 194 atoms): 112 to 489 s each on 16 vCPUs (AMD EPYC, Intel Xeon)."]}